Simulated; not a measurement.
{"material": "amorphous In₃₁Sn₂₇Zn₂₅W₁₇ oxide", "family": "amorphous oxide semiconductors", "design": {"base": "In", "second": "Zn", "second_percent": 25, "third": "Sn", "third_percent": 27, "fourth": "W", "fourth_percent": 17}, "nominal_atomic_percent": {"In": 11.21, "O": 63.83, "Sn": 9.76, "W": 6.15, "Zn": 9.04}, "method": "One cell of this glass, which learned potentials quenched from the melt and DFT then relaxed. One cell's values scatter about the glass's. Springs kept the hot anions from pairing. So fast a quench leaves more disorder than a real glass has, and the composition may really crystallise or unmix. VASP then calculated the cells in r²SCAN+rVV10 at one k-point, without spin. A cell counts as relaxed if no force is over 0.15 eV/Å. A learned potential proposes how the ions follow a strain or a field, and directions in which it slides are pinned. That can leave one cell's modulus a fifth too high. The moduli are Voigt's averages, an upper bound. Neighbours are counted within 1.32 times the cation's usual distance to its three nearest anions, and their means are over the cations. The mean bond length averages each kind of bond's median. The formation energy is from the elements' crystals and molecules, whose runs had their own cutoff and k-meshes, with no correction. The electrons' responses are plain r²SCAN's. ε∞ is from our DFT code, by perturbation theory on a 3×3×3 mesh, with the cells as VASP had relaxed them. The ions' part of κ is VASP's, with Born charges from a finite field at one k-point. The spectrum is VASP's, of independent electrons on a 3×3×3 mesh, with the empty bands raised by HSE06's shift. Tauc's line is fitted where α is 30,000 to 200,000 per cm, and no gap is given where it ends well below the cells' lowest transitions. The index is at 633 nm, from our DFT code's ε∞, with that spectrum's dispersion.", "check_against_measurements": {"summary": "Against measurements on dense films and bulk glasses of oxides and oxynitrides, this method's mean error, and its root-mean-square error in a change, were: density 1% low and 5% (45 cases); Young's modulus 18% low and 21% (29 cases); index 1% high and 3% (34 cases); dielectric constant κ 3% low and 37% (76 cases); Tauc gap 13% low and 23% (31 cases, and 1 with no value). Over amorphous materials of all sorts, they were 1% high and 2% for 50 bond lengths, and 1% high and 13% for 53 coordination numbers. No formation energy or thermal conductivity was compared. Those cases had ε∞ from VASP's finite field at one k-point, so the index and κ with our DFT code's ε∞ haven't been compared with measurements.", "properties": {"density": {"bar": "met", "least_change_taken_as_resolved": "12%"}, "Young's modulus": {"bar": "missed, with an error in a change of 21% (23% among films), against a bar of 11% and 64% for predicting no change", "least_change_taken_as_resolved": "26%"}, "refractive index": {"bar": "missed, with an error in a change of 4.1% among films, against a bar of 3.5% and 19% for predicting no change", "least_change_taken_as_resolved": "7%"}, "dielectric constant κ": {"bar": "missed, with an error in a change of 37% (45% among films), against a bar of 15% and 90% for predicting no change", "least_change_taken_as_resolved": "57%"}, "mean bond length": {"bar": "missed, with an error in a change of 2.7% among films, against a bar of 2% and 22% for predicting no change", "least_change_taken_as_resolved": "4%"}, "mean coordination number": {"bar": "missed, with an error in a change of 13% (15% among films), against a bar of 10% and 69% for predicting no change", "least_change_taken_as_resolved": "17%"}}}, "atoms_in_the_cell": {"In": 10, "O": 62, "Sn": 10, "W": 6, "Zn": 9}, "density_g_per_cm3": 6.618, "youngs_modulus_gpa": 94.066, "mean_coordination": 5.4, "mean_bond_length_angstrom": 2.049, "formation_energy_ev_per_atom": -1.856, "static_dielectric_constant": 13.998, "refractive_index": 2.097, "tauc_gap_ev": 3.224, "bulk_modulus_gpa": 87.488, "shear_modulus_gpa": 35.609, "electronic_dielectric_constant": 4.199, "hse06_gap_between_levels_at_gamma_ev": 2.874, "failures": [], "structure_from_the_learned_potential": {"cubic_cell_side_angstrom": 10.845, "positions_angstrom": {"In": [[7.14, 3.503, 7.061], [6.208, 0.772, 5.382], [6.752, 3.083, 2.763], [3.27, 4.277, 7.724], [9.588, 5.059, 2.187], [2.206, 8.97, 8.974], [0.059, 3.325, 7.424], [1.97, 7.542, 1.66], [8.473, 6.239, 6.388], [3.988, 6.76, 4.161]], "O": [[0.01, 2.664, 3.36], [10.105, 3.415, 1.025], [5.544, 2.324, 4.209], [8.702, 10.289, 8.609], [8.692, 7.456, 4.642], [3.148, 8.756, 3.211], [7.462, 9.916, 5.262], [6.111, 9.77, 9.195], [1.69, 9.039, 0.168], [1.907, 0.008, 4.885], [5.002, 2.872, 7.055], [4.308, 8.067, 0.524], [1.292, 4.243, 5.84], [8.047, 1.477, 3.015], [0.095, 1.651, 6.045], [4.676, 8.071, 5.655], [9.138, 4.288, 6.801], [5.379, 5.599, 0.735], [3.723, 7.334, 8.617], [0.26, 8.436, 2.661], [3.379, 10.734, 9.433], [3.867, 5.316, 6.055], [5.201, 5.073, 3.513], [10.109, 9.281, 6.037], [2.018, 7.183, 5.133], [4.622, 0.11, 6.608], [5.082, 1.884, 9.728], [10.581, 6.55, 6.452], [8.55, 8.195, 10.341], [7.404, 3.853, 0.835], [0.509, 7.455, 8.953], [4.874, 10.575, 3.978], [1.326, 4.754, 8.567], [0.588, 10.554, 8.56], [7.157, 3.701, 9.147], [4.432, 4.864, 9.418], [5.722, 7.735, 2.997], [0.021, 6.528, 0.838], [6.412, 10.233, 1.148], [3.059, 2.881, 3.885], [0.667, 1.385, 0.041], [9.821, 10.152, 0.673], [4.932, 2.988, 1.539], [8.439, 1.348, 10.813], [6.209, 7.164, 9.52], [1.571, 0.802, 2.288], [2.041, 3.463, 1.332], [2.7, 5.952, 2.742], [9.861, 2.305, 8.887], [7.757, 7.948, 7.446], [3.98, 0.162, 1.386], [7.849, 1.884, 5.936], [7.867, 4.749, 3.36], [2.25, 9.379, 6.927], [10.776, 5.687, 3.726], [2.326, 6.172, 10.631], [9.873, 5.072, 9.777], [2.367, 2.38, 7.717], [8.356, 6.654, 1.628], [6.582, 5.498, 6.606], [8.412, 9.214, 2.678], [9.98, 10.732, 3.979]], "Sn": [[3.554, 9.677, 5.351], [6.59, 6.079, 2.385], [0.666, 10.594, 6.551], [10.039, 0.466, 9.772], [9.64, 8.187, 1.275], [8.189, 0.136, 1.604], [4.007, 1.31, 8.098], [4.874, 9.398, 2.268], [8.795, 3.364, 10.253], [5.638, 3.646, 10.572]], "W": [[4.629, 6.766, 10.137], [0.667, 5.964, 9.842], [0.764, 2.341, 1.68], [0.818, 5.908, 5.236], [8.925, 9.245, 4.595], [7.633, 8.882, 8.957]], "Zn": [[4.502, 3.716, 5.083], [1.516, 2.288, 4.77], [0.933, 10.111, 3.289], [4.076, 1.494, 2.901], [3.582, 4.28, 2.377], [5.193, 0.109, 10.557], [5.107, 6.686, 6.909], [9.334, 1.688, 4.637], [2.292, 0.017, 0.393]]}}, "structure_relaxed_by_dft": {"cubic_cell_side_angstrom": 10.798, "positions_angstrom": {"In": [[7.097, 3.475, 7.036], [6.204, 0.73, 5.342], [6.695, 3.096, 2.783], [3.245, 4.236, 7.68], [9.572, 5.009, 2.252], [2.202, 8.922, 8.941], [0.052, 3.313, 7.397], [1.968, 7.517, 1.678], [8.421, 6.19, 6.296], [4.001, 6.708, 4.17]], "O": [[10.783, 2.702, 3.334], [10.064, 3.419, 1.006], [5.509, 2.299, 4.219], [8.639, 10.234, 8.563], [8.681, 7.384, 4.566], [3.128, 8.733, 3.209], [7.452, 9.833, 5.222], [6.056, 9.742, 9.118], [1.654, 8.999, 0.179], [1.917, 0.029, 4.867], [4.959, 2.866, 7.043], [4.258, 8.043, 0.548], [1.307, 4.234, 5.845], [7.965, 1.476, 3.028], [0.067, 1.65, 6.008], [4.694, 8.035, 5.634], [9.091, 4.254, 6.743], [5.35, 5.582, 0.737], [3.735, 7.302, 8.549], [0.236, 8.397, 2.674], [3.358, 10.68, 9.397], [3.828, 5.307, 6.016], [5.21, 5.023, 3.486], [10.114, 9.253, 5.958], [2.027, 7.226, 5.136], [4.609, 0.097, 6.568], [5.062, 1.874, 9.681], [10.529, 6.535, 6.457], [8.527, 8.145, 10.28], [7.363, 3.865, 0.864], [0.531, 7.417, 8.898], [4.876, 10.515, 3.949], [1.344, 4.702, 8.566], [0.569, 10.505, 8.53], [7.116, 3.711, 9.117], [4.404, 4.844, 9.374], [5.704, 7.691, 2.983], [0.058, 6.485, 0.84], [6.398, 10.175, 1.129], [3.035, 2.892, 3.856], [0.643, 1.379, 0.049], [9.783, 10.117, 0.66], [4.895, 2.951, 1.527], [8.375, 1.364, 10.783], [6.175, 7.174, 9.524], [1.597, 0.841, 2.305], [2.039, 3.492, 1.266], [2.704, 5.93, 2.748], [9.798, 2.307, 8.852], [7.692, 7.886, 7.39], [3.954, 0.153, 1.377], [7.816, 1.845, 5.947], [7.857, 4.732, 3.42], [2.254, 9.345, 6.906], [10.793, 5.679, 3.729], [2.373, 6.18, 10.581], [9.829, 5.074, 9.71], [2.33, 2.315, 7.645], [8.351, 6.587, 1.598], [6.532, 5.456, 6.557], [8.351, 9.141, 2.634], [9.912, 10.699, 3.869]], "Sn": [[3.542, 9.614, 5.318], [6.594, 6.05, 2.377], [0.686, 10.574, 6.533], [9.961, 0.466, 9.721], [9.607, 8.147, 1.245], [8.164, 0.142, 1.617], [3.989, 1.281, 8.056], [4.861, 9.352, 2.245], [8.747, 3.378, 10.221], [5.603, 3.63, 10.532]], "W": [[4.577, 6.731, 10.115], [0.681, 5.939, 9.818], [0.775, 2.356, 1.668], [0.852, 5.92, 5.254], [8.919, 9.181, 4.53], [7.564, 8.814, 8.907]], "Zn": [[4.472, 3.693, 5.071], [1.495, 2.312, 4.757], [0.951, 10.08, 3.269], [4.037, 1.472, 2.9], [3.564, 4.262, 2.348], [5.177, 0.109, 10.516], [5.077, 6.665, 6.932], [9.282, 1.689, 4.624], [2.27, 0.024, 0.383]]}}, "run_times": ["r²SCAN response to a field in our DFT code, 4 runs (97 to 102 atoms): 29 to 33 s each on one H100."]}